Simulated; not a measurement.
{"formula": "AgScP2Se6", "space_group": "P-31c", "property": "point defect", "of": {"defect": "O on Se's site"}, "method": {"name": "r²SCAN+rVV10 supercell at one k-point, searched from several starting structures in PBEsol, corrected for its size, and set against HSE06's band edges", "program": "VASP 6.6.1, with our DFT code for the band edges and the permittivity, and pydefect 0.10.1 for the correction", "known_error": "This sort of defect wasn't checked systematically, but donors' levels deeper than 0.1 eV were 0.4 eV from measured ones on average, and anion vacancies' 0.6 eV; formation energies were 0.5 eV off for Schottky and Frenkel pairs, nearly all in halides, and a like calculation of neutral oxygen vacancies was 0.8 eV off."}, "notes": ["Charges from +2 to −2 were calculated, in a supercell of 60 atoms whose images lie 11.2 Å apart. There, at one mean-value k-point, away from Γ, VASP relaxed 16 defect structures with PBEsol, and then, with r²SCAN+rVV10, the best at each charge that the defect held. A relaxation stops, often at its first step in the second functional, once it is predicted to gain under 4 meV more in the first or 8 meV in the second, and that gain is counted. One that runs out of steps may have up to 50 meV left. The size correction (after Kumagai and Oba) uses a static permittivity of 6.2 to 14.7 by axis.", "O₂ is taken as no richer than at 1000 K and 1 bar, and all else is at 0 K.", "An electron that might trap itself beside it wasn't sought. Only the nearest neighbours are listed, so longer bonds may be left out.", "The remaining notes are on the crystal's structure and ground state.", "r²SCAN+rVV10 puts Cu's and Ag's filled d levels too high, so such a compound's gap is typically 0.6 to 1.1 eV too narrow, and can close."], "structure": {"cell": {"a": 6.465, "c": 13.42}, "sites": [["Ag", "2c", "1/3", "2/3", 0.25], ["Sc", "2a", 0, 0, 0.25], ["P", "4f", "1/3", "2/3", 0.6668], ["Se", "12i", 0.0212, 0.3308, 0.6194]], "relaxed_in": "r²SCAN+rVV10", "starting_structure": "a calculated one from the Materials Project"}, "values": {"host_band_gap_eV": 2.39, "stable_charges": [0], "transition_levels": [], "formation_energy_with_fermi_level_at_valence_band_top_eV": {"0": 0.74, "-2": 5.72}, "formation_energy_with_fermi_level_in_mid_gap_eV": 0.74, "growth_for_these_energies": {"favours_the_defect": "most", "chemical_potentials_from_elements_at_0_K_eV": {"O": -3.42, "Se": -0.02}, "in_equilibrium_with": ["solid PSe from the Materials Project", "solid Ag₂PSe₃ from the Materials Project", "solid ScPO₄ from the Materials Project"]}}, "ground_state": {"method": "r²SCAN+rVV10", "program": "our DFT code", "energy_above_hull_meV_per_atom": 0, "magnetic_order": "none"}, "notes_on_the_results": {"notes": ["Aligned by the mean electrostatic potential, HSE06's valence-band top lies 0.34 eV below r²SCAN+rVV10's, and its conduction-band bottom 0.31 eV above r²SCAN+rVV10's, whose gap is 1.73 eV with the supercell's settings. Unless it is said below, a deep level stays put while those edges move, so its depth changes by that edge's shift.", "The defect is neutral at every Fermi level, with no level in the gap. No negative state was found to be stable in the gap (though the crossing (0/−2) lies only 0.10 eV inside the conduction band).", "At a charge of 0, it has 1 P at 1.55 Å, where Se had 1 P at 2.19 Å, and lies 0.8 Å off the site.", "At a charge of −2 it or the atoms near it can rearrange, but the best such structure that was found misses being stable by 0.20 eV where it comes nearest: it has 1 P at 1.54 Å, where Se had 1 P at 2.19 Å, and lies 0.8 Å off the site."]}, "run_times": {"this_property": ["Our DFT code, r²SCAN single point, 2 runs (20 atoms): 22 s (32 k-points) and 36 s (108 k-points) on 4 vCPUs (AMD EPYC).", "Our DFT code, r²SCAN single point with band energies, 3 runs (20 atoms, 32 k-points): from 12 s (bands at 40 k-points) to 18 s (bands at 45 k-points) on 16 vCPUs (AMD EPYC), summing to 43 s.", "Our DFT code, r²SCAN single point with band energies (20 atoms, 48 k-points, bands at 4 k-points): 37 s on 4 vCPUs (AMD EPYC).", "Our DFT code, HSE06 single point with band energies (20 atoms, 32 k-points, bands at 3 k-points): 3.2 min on 16 vCPUs (AMD EPYC).", "Our DFT code, r²SCAN DFPT Γ-point phonons, permittivity and Born charges with their ground state (20 atoms, 48 k-points, further k-points of its own for the field's response): 2.1 min on 16 vCPUs (AMD EPYC).", "pydefect, finite-size charge corrections, 14 runs: 2 to 3 s each on 4 vCPUs, summing to 32 s.", "Its runs, timed or not, include those on the perfect crystal, and any on an element, but not those behind its hull of competing phases."]}}